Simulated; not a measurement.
{"formula": "MgAu2F8", "space_group": "P2_1/c", "property": "infrared spectrum", "method": {"name": "r²SCAN, from the harmonic vibrations at Γ and the Born charges", "program": "dft", "known_error": "In our tests of r²SCAN on 200 measured infrared and Raman lines of 41 crystals, half of the frequencies were within 1.6% and nine in ten within 7%, soft ones worst, but no intensity was compared with a measurement."}, "notes": ["By symmetry, the optical modes are 15Ag + 15Bg, seen in Raman spectra alone; and 17Au + 16Bu, seen in infrared spectra alone.", "Only a few kinds of bond are examined in naming a mode's motion, so it may also stretch others.", "The lines are at their harmonic, transverse frequencies. Stability away from Γ wasn't calculated. Intensities are areas, averaged over directions and for a mole of the formula as it's written. A relative one has the largest as 100, and is null where symmetry forbids the line. Brackets give the direction of the field that is absorbed. Only the main shares of the kinetic energy are given.", "The values leave out spin–orbit coupling.", "The remaining notes are on the crystal's structure and ground state.", "In our tests on compounds of Rh, Ir, Pd, Pt or Au with oxygen or a halogen, the gap in r²SCAN was typically 30 to 50% narrower than HSE06's, which may itself be too wide.", "With spin–orbit coupling a gap in r²SCAN is usually too narrow, so it needn't be nearer the real one than the gap without."], "caution": "The crystal's structure or ground state is in some doubt; see the notes after the results.", "structure": {"cell": {"a": 5.494, "b": 5.543, "c": 10.694, "beta": 109.55}, "sites": [["Mg", "2a", 0, 0, 0], ["Au", "4e", 0.3715, 0.206, 0.3363], ["F", "4e", 0.0739, 0.0986, 0.19], ["F", "4e", 0.1671, 0.2109, 0.4553], ["F", "4e", 0.3251, 0.6866, 0.521], ["F", "4e", 0.4287, 0.6974, 0.2788]], "relaxed_in": "r²SCAN", "starting_structure": "a measured one from the Crystallography Open Database"}, "values": {"infrared_active_lines": 33, "strongest_line_cm-1": 572, "its_intensity_km_per_mol": 689, "total_intensity_km_per_mol": 2270, "highest_polar_longitudinal_frequency_cm-1": 660, "lines": [{"frequency_cm-1": 33, "symmetry": "Ag", "relative_intensity": null, "raman_active": true, "kinetic_energy": "Au 70%, F 30%"}, {"frequency_cm-1": 57, "symmetry": "Au (∥ b)", "relative_intensity": 0, "raman_active": false, "kinetic_energy": "Au 71%, F 25%"}, {"frequency_cm-1": 61, "symmetry": "Bu (⊥ b)", "relative_intensity": 0, "raman_active": false, "kinetic_energy": "Au 48%, F 43%"}, {"frequency_cm-1": 63, "symmetry": "Ag", "relative_intensity": null, "raman_active": true, "kinetic_energy": "Au 65%, F 35%"}, {"frequency_cm-1": 70, "symmetry": "Bg", "relative_intensity": null, "raman_active": true, "kinetic_energy": "Au 69%, F 31%"}, {"frequency_cm-1": 73, "symmetry": "Au (∥ b)", "relative_intensity": 0, "raman_active": false, "kinetic_energy": "Au 49%, F 49%"}, {"frequency_cm-1": 73, "symmetry": "Bg", "relative_intensity": null, "raman_active": true, "kinetic_energy": "Au 73%, F 27%"}, {"frequency_cm-1": 74, "symmetry": "Ag", "relative_intensity": null, "raman_active": true, "kinetic_energy": "Au 63%, F 37%"}, {"frequency_cm-1": 91, "symmetry": "Bu (⊥ b)", "relative_intensity": 0, "raman_active": false, "kinetic_energy": "F 83%"}, {"frequency_cm-1": 92, "symmetry": "Au (∥ b)", "relative_intensity": 0, "raman_active": false, "kinetic_energy": "F 75%, Au 16%"}, {"frequency_cm-1": 94, "symmetry": "Bg", "relative_intensity": null, "raman_active": true, "kinetic_energy": "Au 57%, F 43%"}, {"frequency_cm-1": 100, "symmetry": "Bg", "relative_intensity": null, "raman_active": true, "kinetic_energy": "F 71%, Au 29%"}, {"frequency_cm-1": 113, "symmetry": "Bu (⊥ b)", "relative_intensity": 0, "raman_active": false, "kinetic_energy": "F 68%, Au 26%"}, {"frequency_cm-1": 118, "symmetry": "Au (∥ b)", "relative_intensity": 0, "raman_active": false, "kinetic_energy": "F 87%"}, {"frequency_cm-1": 133, "symmetry": "Ag", "relative_intensity": null, "raman_active": true, "kinetic_energy": "F 85%"}, {"frequency_cm-1": 139, "symmetry": "Ag", "relative_intensity": null, "raman_active": true, "kinetic_energy": "F 93%"}, {"frequency_cm-1": 143, "symmetry": "Au (∥ b)", "relative_intensity": 2, "raman_active": false, "kinetic_energy": "F 86%"}, {"frequency_cm-1": 150, "symmetry": "Bg", "relative_intensity": null, "raman_active": true, "kinetic_energy": "F 90%"}, {"frequency_cm-1": 168, "symmetry": "Bu (⊥ b)", "relative_intensity": 0, "raman_active": false, "kinetic_energy": "F 94%"}, {"frequency_cm-1": 173, "symmetry": "Ag", "relative_intensity": null, "raman_active": true, "kinetic_energy": "F 79%, Au 21%"}, {"frequency_cm-1": 194, "symmetry": "Bg", "relative_intensity": null, "raman_active": true, "kinetic_energy": "F 96%"}, {"frequency_cm-1": 196, "symmetry": "Au (∥ b)", "relative_intensity": 0, "raman_active": false, "kinetic_energy": "F 80%, Mg 19%"}, {"frequency_cm-1": 207, "symmetry": "Bu (⊥ b)", "relative_intensity": 0, "raman_active": false, "kinetic_energy": "F 90%"}, {"frequency_cm-1": 211, "symmetry": "Au (∥ b)", "relative_intensity": 8, "raman_active": false, "kinetic_energy": "F 72%, Au 23%"}, {"frequency_cm-1": 219, "symmetry": "Bg", "relative_intensity": null, "raman_active": true, "kinetic_energy": "F 94%"}, {"frequency_cm-1": 224, "symmetry": "Ag", "relative_intensity": null, "raman_active": true, "kinetic_energy": "F 96%"}, {"frequency_cm-1": 227, "symmetry": "Au (∥ b)", "relative_intensity": 0, "raman_active": false, "kinetic_energy": "F 74%, Mg 20%"}, {"frequency_cm-1": 236, "symmetry": "Bu (⊥ b)", "relative_intensity": 11, "raman_active": false, "kinetic_energy": "F 80%"}, {"frequency_cm-1": 237, "symmetry": "Ag", "relative_intensity": null, "raman_active": true, "kinetic_energy": "F 88%"}, {"frequency_cm-1": 237, "symmetry": "Bu (⊥ b)", "relative_intensity": 0, "raman_active": false, "kinetic_energy": "F 62%, Mg 27%"}, {"frequency_cm-1": 243, "symmetry": "Bu (⊥ b)", "relative_intensity": 4, "raman_active": false, "kinetic_energy": "F 72%, Mg 22%"}, {"frequency_cm-1": 253, "symmetry": "Ag", "relative_intensity": null, "raman_active": true, "kinetic_energy": "F 100%"}, {"frequency_cm-1": 256, "symmetry": "Bg", "relative_intensity": null, "raman_active": true, "kinetic_energy": "F 86%"}, {"frequency_cm-1": 259, "symmetry": "Au (∥ b)", "relative_intensity": 0, "raman_active": false, "kinetic_energy": "F 80%"}, {"frequency_cm-1": 271, "symmetry": "Bu (⊥ b)", "relative_intensity": 2, "raman_active": false, "kinetic_energy": "F 86%"}, {"frequency_cm-1": 272, "symmetry": "Au (∥ b)", "relative_intensity": 0, "raman_active": false, "kinetic_energy": "F 70%, Mg 25%"}, {"frequency_cm-1": 272, "symmetry": "Bg", "relative_intensity": null, "raman_active": true, "kinetic_energy": "F 99%"}, {"frequency_cm-1": 288, "symmetry": "Bg", "relative_intensity": null, "raman_active": true, "kinetic_energy": "F 96%"}, {"frequency_cm-1": 297, "symmetry": "Ag", "relative_intensity": null, "raman_active": true, "kinetic_energy": "F 96%"}, {"frequency_cm-1": 316, "symmetry": "Bg", "relative_intensity": null, "raman_active": true, "kinetic_energy": "F 95%"}, {"frequency_cm-1": 318, "symmetry": "Ag", "relative_intensity": null, "raman_active": true, "kinetic_energy": "F 93%"}, {"frequency_cm-1": 329, "symmetry": "Bu (⊥ b)", "relative_intensity": 28, "raman_active": false, "kinetic_energy": "Mg 64%, F 29%", "motion": "stretches Mg–F"}, {"frequency_cm-1": 339, "symmetry": "Au (∥ b)", "relative_intensity": 2, "raman_active": false, "kinetic_energy": "Mg 54%, F 46%", "motion": "stretches Mg–F"}, {"frequency_cm-1": 369, "symmetry": "Au (∥ b)", "relative_intensity": 24, "raman_active": false, "kinetic_energy": "Mg 66%, F 32%", "motion": "stretches Mg–F"}, {"frequency_cm-1": 373, "symmetry": "Bu (⊥ b)", "relative_intensity": 22, "raman_active": false, "kinetic_energy": "Mg 61%, F 38%", "motion": "stretches Mg–F"}, {"frequency_cm-1": 402, "symmetry": "Bu (⊥ b)", "relative_intensity": 11, "raman_active": false, "kinetic_energy": "Mg 59%, F 39%", "motion": "stretches Mg–F"}, {"frequency_cm-1": 410, "symmetry": "Au (∥ b)", "relative_intensity": 6, "raman_active": false, "kinetic_energy": "Mg 61%, F 36%", "motion": "stretches Mg–F"}, {"frequency_cm-1": 543, "symmetry": "Bg", "relative_intensity": null, "raman_active": true, "kinetic_energy": "F 97%", "motion": "stretches Au–F"}, {"frequency_cm-1": 543, "symmetry": "Ag", "relative_intensity": null, "raman_active": true, "kinetic_energy": "F 97%", "motion": "stretches Au–F"}, {"frequency_cm-1": 548, "symmetry": "Au (∥ b)", "relative_intensity": 0, "raman_active": false, "kinetic_energy": "F 95%", "motion": "stretches Au–F"}, {"frequency_cm-1": 551, "symmetry": "Bu (⊥ b)", "relative_intensity": 50, "raman_active": false, "kinetic_energy": "F 92%", "motion": "stretches Au–F"}, {"frequency_cm-1": 568, "symmetry": "Bg", "relative_intensity": null, "raman_active": true, "kinetic_energy": "F 95%", "motion": "stretches Au–F"}, {"frequency_cm-1": 569, "symmetry": "Ag", "relative_intensity": null, "raman_active": true, "kinetic_energy": "F 84%, Au 16%", "motion": "stretches Au–F"}, {"frequency_cm-1": 572, "symmetry": "Bu (⊥ b)", "relative_intensity": 100, "raman_active": false, "kinetic_energy": "F 84%, Au 15%", "motion": "stretches Au–F"}, {"frequency_cm-1": 589, "symmetry": "Bu (⊥ b)", "relative_intensity": 15, "raman_active": false, "kinetic_energy": "F 93%", "motion": "stretches Au–F"}, {"frequency_cm-1": 591, "symmetry": "Au (∥ b)", "relative_intensity": 0, "raman_active": false, "kinetic_energy": "F 91%", "motion": "stretches Au–F and Mg–F"}, {"frequency_cm-1": 603, "symmetry": "Ag", "relative_intensity": null, "raman_active": true, "kinetic_energy": "F 99%", "motion": "stretches Au–F"}, {"frequency_cm-1": 611, "symmetry": "Au (∥ b)", "relative_intensity": 5, "raman_active": false, "kinetic_energy": "F 89%", "motion": "stretches Au–F"}, {"frequency_cm-1": 612, "symmetry": "Ag", "relative_intensity": null, "raman_active": true, "kinetic_energy": "F 88%", "motion": "stretches Au–F"}, {"frequency_cm-1": 614, "symmetry": "Bg", "relative_intensity": null, "raman_active": true, "kinetic_energy": "F 92%", "motion": "stretches Au–F"}, {"frequency_cm-1": 623, "symmetry": "Au (∥ b)", "relative_intensity": 7, "raman_active": false, "kinetic_energy": "F 85%", "motion": "stretches Au–F"}, {"frequency_cm-1": 625, "symmetry": "Bu (⊥ b)", "relative_intensity": 25, "raman_active": false, "kinetic_energy": "F 92%", "motion": "stretches Au–F"}, {"frequency_cm-1": 653, "symmetry": "Bg", "relative_intensity": null, "raman_active": true, "kinetic_energy": "F 87%", "motion": "stretches Au–F"}]}, "ground_state": {"method": "r²SCAN", "program": "dft", "energy_above_hull_meV_per_atom": 0, "magnetic_order": "none"}, "notes_on_the_results": {"notes": ["The Born charges, as means over directions and each element's atoms, are 2.42 for Mg, 2.30 for Au and −0.88 for F. A line's dipole needn't follow from the mean Born charges, since their principal values run from 1.25 to 2.91 for Au and from −1.82 to −0.30 for F.", "The remaining notes are on the crystal's structure and ground state.", "Learned potentials relaxed some other structures of this formula and put them higher, and DFT didn't calculate them, so one may still be lower."]}, "run_times": {"this_property": ["r²SCAN DFPT Γ-point phonons, permittivity and Born charges with their ground state (22 atoms, 48 k-points, further k-points of its own for the field's response): 86 s on 16 vCPUs (AMD EPYC)."]}}